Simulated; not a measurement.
{"formula": "SrLa3Ru", "space_group": "Cmmm", "property": "plasma frequency and Fermi velocity", "method": {"name": "r²SCAN", "program": "The DFT code and BoltzTraP2 26.3.1", "known_error": "In our tests on 28 metals, its plasma frequencies missed the measured ones by 13% in the median and were mostly too high, most of all in the magnets Fe and FeSn, at 1.7 and 2.6 times the measured."}, "notes": ["BoltzTraP2 interpolated the bands from 655 irreducible k-points. The sums over the Fermi surface are at 300 K, without spin–orbit coupling. The plasma frequency is Drude's, unscreened. All electrons are taken to have one mean free path λ, which isn't calculated. Correlations that make electrons heavier are left out."], "structure": {"cell": {"a": 8.21, "b": 16.23, "c": 5.706}, "sites": [["Sr", "4i", 0, 0.1253, 0], ["La", "4f", 0.25, 0.25, 0.5], ["La", "4h", 0.2702, 0, 0.5], ["La", "4i", 0, 0.3738, 0], ["Ru", "4j", 0, 0.3598, 0.5]], "relaxed_in": "r²SCAN", "starting_structure": "a calculated one from the Alexandria database"}, "values": {"plasma_frequency_eV": 2.28, "rms_fermi_velocity_1e5_m_per_s": 2.72, "resistivity_times_mean_free_path_1e-16_ohm_m2": 27.8, "lowest_plasma_frequency_eV": 2.16, "highest_plasma_frequency_eV": 2.43, "resistivity_times_mean_free_path_along_best_axis_1e-16_ohm_m2": 23.1, "resistivity_times_mean_free_path_along_worst_axis_1e-16_ohm_m2": 31.0}, "ground_state": {"method": "r²SCAN", "program": "dft", "energy_above_hull_meV_per_atom": 55, "magnetic_order": "none"}, "notes_on_the_results": {"notes": ["The plasma frequency is 2.43 eV along c, 2.23 along b and 2.16 along a, with a root mean square of 2.28. On their own k-mesh, these sums have 1.02 states per eV and atom at the Fermi level.", "The resistivity times λ is 23.1 × 10⁻¹⁶ Ω m² along c, 30.8 along b and 31.0 along a, with a harmonic mean of 27.8."]}, "run_times": {"this_property": ["r²SCAN single point with band energies, 7 runs (10 atoms, 120 k-points): from 12 s (bands at 44 k-points) to 45 s (bands at 655 k-points) on 16 vCPUs (AMD EPYC), summing to 3.4 min.", "BoltzTraP2, band interpolation and Boltzmann transport, 4 runs (10 atoms, 9 bands): from 2 s (44 irreducible k-points) to 5 s (655 irreducible k-points) on 4 vCPUs (AMD EPYC), summing to 13 s.", "Together these used 56 vCPU-minutes."]}}